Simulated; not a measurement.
{"step": "SiH3CH3* → CH3* + SiH3*", "covered_by": "I*, 8 in the cell, or 5.9 a nm²", "face": "Mo₃Si(110)", "about": "Part of a network of reactions for the thermal atomic layer deposition of Mo3Si on itself. The slab was cut from the crystal at rev-vdW-DF2's lattice (a = 4.891 Å), and is 6.7 Å thick, with its lowest 44% of atoms held and Si outermost. In rev-vdW-DF2 it had the lowest surface energy of 15 endings of 5 low-index faces that aren't polar, each in its smallest cell, at chemical potentials midway between those of the film's equilibria with its two neighbouring solids. In rev-vdW-DF2's tests of this slab with Cl, CO and an adatom, a finer k-mesh than the energies' moved an energy of adsorption by up to 0.008 eV (0.5%), a wider cell (where the site was the same) by 0.005 eV (0.3%), and more held layers by 0.05 eV (3.1%), where the percentages are of those energies' mean size.", "method": "Plane-wave PAW DFT in our DFT code. rev-vdW-DF2 made the structures and vibrations, from starts that learned potentials proposed, and r²SCAN+rVV10, optB88-vdW and RPBE are single points on those structures. optB88-vdW is close kin to rev-vdW-DF2, so their agreement shows little. RPBE has no dispersion, so it binds large fragments too weakly, to the slab and to each other. A star marks what is adsorbed. Energies are electronic, with no zero-point energy unless they say so. PET-MAD ran with D3 dispersion. The slab is Mo48Si24, with its lowest 32 atoms held, in a cell of 1.35 nm² by 22.5 Å, with a dipole correction. Its k-mesh is 2×2 shifted for structures and 3×3 shifted for energies, which are extrapolated from a Gaussian smearing of 0.2 eV. Each energy had a search for lower electronic states. rev-vdW-DF2's also tested for a magnet, and the other methods have spin only where it found one. In a bond or a structure the slab's atoms are marked (s) and the layer's (l), and z is from the slab's highest atom under the layer alone. Atoms count as bonded within 1.22 times the sum of their covalent radii plus 0.1 Å, and hollows of different stacking aren't told apart. Wavenumbers are with the slab held still, so by the reduced mass the stretch of a bond to one of its atoms is too low, by up to about half where that atom is much the lighter. The layer is held still too, so the stretch of a heavy atom's bond to one of its light atoms can be several times too low. The layer's copies are spectators, and whatever the equation names is added to them. Every structure has that same count, which stay whole on the slab but are arranged anew, and its energy is taken against the layer alone, as its own search arranged it, which needn't be the lowest way. What is added can squeeze the spectators into the rest of a small cell, which can cost more than on a wide face at this coverage. Only a metal atom that is added, bare or in a complex, may bond to spectators, and not if one of its ligands is their like. Any other bond to one counts as another species, and so as another step. Whether such a layer would form, or last at a process's temperature, isn't tested here. Each reactant and product is at its lowest found, in a cell of its own with the whole layer. But SiH3CH3* was sought by landing the free molecule, so a lower form may lie behind a barrier. A path may pass through such a form, and the values still count from the given one.", "the_layer_alone_in_rev-vdW-DF2": {"copies_by_their_bonds": {"I to 1 Mo and 1 Si": 8}}, "search": "The learned potential PET-MAD began 18 scans and 40 guesses with the bonds half made, tried tops in 112 further arrangements of the spectators, and refined the lowest. DFT tried 3 of its lowest paths, and a lower one may exist. Moves between sites, of the spectators too, are taken to be faster than the step.", "known_errors": ["Against 15 barriers of small molecules on Ru, Rh, Ir and NiAl, derived from measurements (three are those of functionals that match molecular beams, one of them RPBE), the mean absolute error was 0.41 eV (46% of the mean size) in rev-vdW-DF2, 0.50 (55%) in r²SCAN+rVV10, 0.35 (39%) in optB88-vdW and 0.16 (18%) in RPBE. On average rev-vdW-DF2 put the 7 from the gas 0.56 eV (77%) too low, the 5 splittings on the surface 0.29 eV (31%) too low and the 3 recombinations 0.28 eV (22%) too high. In rev-vdW-DF2, 29 differences between them of over 0.2 eV (0.87 on average) were 58% off, and 86% had the right sign. So rev-vdW-DF2 missed our pass mark (0.2 eV and 25%, with differences under 50% off and 85% right in sign). RPBE met it. Trends between faces are barely tested. No measured case had a halogen, a precursor or a large ligand, or was on Mo or a silicide.", "That check is of clean faces. Among spectators only two values were checked, water's binding among O on Ru and CO's barrier to burning among O on Rh (with 0.44 of a layer, against the measured 0.5), and the mean absolute error was 0.18 eV (20% of the mean size) in rev-vdW-DF2, 0.33 (37%) in r²SCAN+rVV10, 0.18 (21%) in optB88-vdW and 0.27 (30%) in RPBE. These are too few for a pass.", "A lower arrangement may exist. A fragment that is no step's reactant has seldom had such a start.", "Of 161 random states and tops on covered faces, a search twice as long from another seed found one lower by over 0.1 eV for 29 (18%), by 1.12 eV at most, and only a higher one for 25. It found one for 1 of the 2 that had none.", "In 14 random cases with no spin in the narrower cells, VASP's r²SCAN+rVV10 gave the saddles' heights over their two ends within 0.008 eV of this program's on average (1.0% of their mean size), and 0.04 eV at worst."], "outcome": "The top is a saddle that was converged on DFT's forces, with a negative curvature along its mode. DFT relaxations from its two sides gave the structures before and after it. Those could stop at 0.05 eV/Å, so either may be a shelf and no true minimum.", "top_above_the_reactants_eV": {"covered": {"rev-vdW-DF2": 1.54, "r²SCAN+rVV10": 1.54, "optB88-vdW": 1.81, "RPBE": 2.48, "range": "0.94 eV, 51% of their mean size (0.27 eV without RPBE)"}, "clean": {"rev-vdW-DF2": 0.89, "r²SCAN+rVV10": 0.88, "optB88-vdW": 0.96, "RPBE": 0.99}}, "top_above_the_free_molecule_eV": {"covered": {"rev-vdW-DF2": 1.32, "r²SCAN+rVV10": 1.31, "optB88-vdW": 1.51, "RPBE": 2.59, "range": "1.28 eV, 76% of their mean size (0.20 eV without RPBE)", "signs": "agree"}, "clean": {"rev-vdW-DF2": -0.54, "r²SCAN+rVV10": -0.66, "optB88-vdW": -0.34, "RPBE": 0.24}}, "top_above_the_products_eV": {"covered": {"rev-vdW-DF2": 0.26, "r²SCAN+rVV10": 0.27, "optB88-vdW": 0.3, "RPBE": 0.24, "range": "0.06 eV, 22% of their mean size (0.04 eV without RPBE)"}, "clean": {"rev-vdW-DF2": 0.71, "r²SCAN+rVV10": 0.72, "optB88-vdW": 0.74, "RPBE": 0.76}}, "reaction_energy_eV": {"covered": {"rev-vdW-DF2": 1.27, "r²SCAN+rVV10": 1.28, "optB88-vdW": 1.51, "RPBE": 2.24, "range": "0.97 eV, 62% of their mean size (0.24 eV without RPBE)", "signs": "agree"}, "clean": {"rev-vdW-DF2": 0.18, "r²SCAN+rVV10": 0.16, "optB88-vdW": 0.22, "RPBE": 0.23}}, "rise_of_the_top_from_the_clean_face_eV": {"rev-vdW-DF2": 1.85, "r²SCAN+rVV10": 1.97, "optB88-vdW": 1.85, "RPBE": 2.36, "range": "0.51 eV, 25% of their mean size (0.12 eV without RPBE)", "signs": "agree"}, "entrance": {"about": "A rough estimate of what it costs to get through the layer. PET-MAD pressed the molecule through the layer onto the slab and lifted it off in several ways, and DFT relaxed only the highest point of the lowest one or two, with the height of its centre held and springs that keep its bonds from stretching far, which can raise it. A point whose layer then moved by over 0.8 Å is passed over, so the easiest way in may be lower. It lay 1.8 Å from the slab. That is no saddle, it includes any rearranging of the layer, and the factor has no entropy. In rev-vdW-DF2 it takes 1.6 eV/Å to hold it there, so it's on a steep slope, and the top lies elsewhere.", "above_the_free_molecule_eV": {"rev-vdW-DF2": 1.21, "r²SCAN+rVV10": 1.19, "optB88-vdW": 1.27, "RPBE": 2.36, "range": "1.17 eV, 78% of their mean size (0.08 eV without RPBE)", "signs": "agree"}, "°C": [200, 300, 400], "log10_Boltzmann_factor": {"rev-vdW-DF2": [-12.9, -10.7, -9.1], "r²SCAN+rVV10": [-12.7, -10.5, -8.9], "optB88-vdW": [-13.5, -11.2, -9.5], "RPBE": [-25.2, -20.8, -17.7], "range": [12.5, 10.3, 8.8], "range_without_RPBE": [0.8, 0.7, 0.6]}}, "rates": {"about": "By transition-state theory, at kT/h over the highest in free energy of the top and the two sides, with no tunnelling, diffusion or count of equivalent paths. Where two fragments meet, a constant is per site, and is to be multiplied by both coverages. The adsorbate's atoms vibrate harmonically on a rigid slab, with imaginary modes and those under 50 cm⁻¹ raised to that, which understates the entropy of what is loosely bound. They leave out the layer's own vibrations and the entropy of its arrangements.", "°C": [200, 300, 400], "forward": {"rev-vdW-DF2_zero_point_change_to_the_top_eV": -0.04, "rev-vdW-DF2_prefactor_over_the_top_at_300_°C_per_s": "3.1e+09", "log10_rate_constant_per_s": {"rev-vdW-DF2": [-6.4, -3.7, -1.8], "r²SCAN+rVV10": [-6.4, -3.7, -1.8], "optB88-vdW": [-9.3, -6.1, -3.8], "RPBE": [-16.5, -12.0, -8.9], "range": [10.1, 8.3, 7.1], "range_without_RPBE": [2.9, 2.4, 2.0]}}, "backward": {"rev-vdW-DF2_zero_point_change_to_the_top_eV": -0.02, "rev-vdW-DF2_prefactor_over_the_top_at_300_°C_per_s": "3.0e+12", "log10_rate_constant_per_s": {"rev-vdW-DF2": [9.9, 10.3, 10.7], "r²SCAN+rVV10": [9.8, 10.3, 10.6], "optB88-vdW": [9.5, 10.0, 10.4], "RPBE": [10.1, 10.5, 10.8], "range": [0.6, 0.5, 0.4], "range_without_RPBE": [0.4, 0.3, 0.3]}}, "from_the_gas": {"about": "Of an ideal gas that is trapped at every collision, and then either leaves or takes this step, on 15 sites a nm². It assumes a free way to where the path begins, which may be a ready hole in the layer, so the real chance may be orders of magnitude lower, as by the entrance's factor.", "collisions_per_site_and_s_at_10_Pa": [12000.0, 11000.0, 10000.0], "log10_chance_per_collision_if_the_way_in_is_free": {"rev-vdW-DF2": [-19.2, -16.7, -14.9], "r²SCAN+rVV10": [-19.1, -16.6, -14.9], "optB88-vdW": [-21.3, -18.4, -16.4], "RPBE": [-32.8, -28.0, -24.5], "range": [13.7, 11.4, 9.6], "range_without_RPBE": [2.2, 1.8, 1.5]}}}, "in_rev-vdW-DF2": {"apart": {"SiH3CH3*": "it lies clear of the slab", "CH3*": "C to 1 Si", "SiH3*": "Si to 2 Mo and 2 Si; H to 1 Mo (×2)"}, "along_the_path": {"before": {"eV_against_the_top_on_the_structures_mesh": -0.79, "parting_C1–Si5_Å": 1.89, "bonded": "Si to 2 Mo and 1 Si; H to 1 Mo (×2)"}, "top": {"eV_against_the_top_on_the_structures_mesh": 0.0, "parting_C1–Si5_Å": 2.3, "bonded": "C to 1 Si; Si to 2 Mo and 2 Si; H to 1 Mo (×2)"}, "after": {"eV_against_the_top_on_the_structures_mesh": -0.08, "parting_C1–Si5_Å": 2.83, "bonded": "C to 1 Si; Si to 2 Mo and 2 Si; H to 1 Mo (×2)"}}, "at_the_top": {"bonds_to_the_slab_Å": {"C1–Si(s)": [2.01], "Si5–Mo(s)": [2.45, 2.53], "Si5–Si(s)": [2.52, 2.66], "H6–Mo(s)": [1.82], "H7–Mo(s)": [1.78]}, "own_bonds_Å": {"C1–H2": 1.1, "C1–H3": 1.1, "C1–H4": 1.11, "C1–Si5": 2.3, "Si5–H6": 1.71, "Si5–H7": 1.79, "Si5–H8": 1.48}, "bader_charge_e": -0.65, "bader_charges_e": {"C1": -0.82, "H2": 0.03, "H3": 0.05, "H4": 0.09, "Si5": 1.49, "H6": -0.49, "H7": -0.4, "H8": -0.6}, "work_function_eV": {"the_layer_alone": 4.83, "with_it": 4.89}, "wavenumbers_cm-1": "134i 199 219 238 340 353 424 530 590 608 659 731 736 824 1084 1210 1341 1376 1573 1666 2207 2828 2927 3011", "to_the_nearest_spectators_Å": ["H4–I(l) 2.66", "H3–I(l) 2.75", "H7–I(l) 3.29"], "structure_Å": "C1 0.00 0.00 2.13; H2 0.17 -0.94 2.68; H3 -0.67 0.68 2.68; H4 0.96 0.56 2.17; Si5 -2.05 -0.79 1.45; H6 -2.68 0.79 1.26; H7 -1.31 -2.42 1.30; H8 -2.42 -0.93 2.87; Si(s) -0.02 -0.10 0.13; Mo(s) -1.67 -2.31 -0.44; Mo(s) -2.50 0.70 -0.54; Si(s) -4.12 -1.56 -0.03; I(l) 2.86 2.41 2.16; I(l) -0.71 3.44 2.65; I(l) -3.14 -4.87 2.54"}}, "notes": ["SiH3CH3* is bound differently on the clean face (Si to 2 Mo and 2 Si; H to 1 Mo (×2)), so the two faces' values are of unlike states.", "In RPBE the reactant lies above the free molecule at this structure, so barriers and rates from that state mean little there."], "doubts": ["Some of these results are doubtful; see the notes after them."], "notes_on_the_results": {"doubts": ["In rev-vdW-DF2 1 of 5 starts of SiH3* didn't stay as they were. The lowest of those bonded to a spectator, or changed or pushed off one, 0.17 eV below the given state, which may be short-lived."]}, "run_times": ["a search for a fragment's layers with the learned potential PET-MAD (84 atoms): 1,198 s on 16 vCPUs (AMD EPYC).", "anneals by molecular dynamics, and relaxations with a learned potential, and not DFT (80 atoms): 90 s on one shared H100.", "relaxations with a learned potential, and not DFT (80 atoms): 1 s on one shared H100.", "rev-vdW-DF2 relaxation of a slab in our DFT code, 4 runs (80 atoms): 91 to 220 s each on 16 vCPUs (AMD EPYC, Intel Xeon).", "rev-vdW-DF2 single point on a slab in our DFT code, with a search for lower electronic states, 3 runs (80 to 88 atoms): 39 to 391 s each on 16 vCPUs (AMD EPYC, Intel Xeon).", "a search for a fragment's poses with the learned potential PET-MAD (80 atoms): 609 s on 16 vCPUs (AMD EPYC).", "a search for a step's saddles with the learned potential PET-MAD, 2 runs (80 to 88 atoms): 945 to 1,376 s each on 16 vCPUs (AMD EPYC).", "a search for a fragment's poses among spectators with the learned potential PET-MAD (88 atoms): 508 s on 16 vCPUs (AMD EPYC).", "rev-vdW-DF2 search for a saddle and its ends in our DFT code, with the learned potential PET-MAD choosing the steps (88 atoms): 1,009 s on 16 vCPUs (Intel Xeon).", "r²SCAN+rVV10 single point on a slab in our DFT code, with a search for lower electronic states, 2 runs (80 to 88 atoms): 170 to 208 s each on 16 vCPUs (AMD EPYC).", "optB88-vdW single point on a slab in our DFT code, with a search for lower electronic states, 2 runs (80 to 88 atoms): 69 to 84 s each on 16 vCPUs (AMD EPYC).", "RPBE single point on a slab in our DFT code, with a search for lower electronic states, 2 runs (80 to 88 atoms): 51 to 63 s each on 16 vCPUs (AMD EPYC, Intel Xeon).", "rev-vdW-DF2 force constants of an adsorbate by finite differences in our DFT code, 2 runs (88 atoms): 407 to 625 s each on 16 vCPUs (AMD EPYC, Intel Xeon)."]}